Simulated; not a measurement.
{"formula": "BaO2", "space_group": "I4/mmm", "property": "point defect", "of": {"defect": "interstitial H"}, "method": {"name": "r²SCAN supercell at one k-point, searched from several starting structures in PBEsol, relaxed in VASP, given its energies by single points in our DFT code, corrected for its size, and set against HSE06's band edges", "program": "VASP 6.6.1 for the supercells' structures, with our DFT code for their energies, our DFT code for the band edges and the permittivity, and pydefect 0.10.1 for the correction", "known_error": "Hydrogen's levels were 0.07 eV from measured ones on average in eight semiconductors, though in wide gaps it came out deep where a shallow state is also seen; formation energies were 0.5 eV off for Schottky and Frenkel pairs, nearly all in halides, and a like calculation of neutral oxygen vacancies was 0.8 eV off. All those tests but the oxygen vacancies' had VASP's energies for the supercells, and not our DFT code's. The cells weren't relaxed again in our DFT code, which would usually change the energies only slightly."}, "notes": ["Charges from +1 to −1 were calculated, in a supercell of 48 atoms whose images lie 10.3 Å apart. There, at one mean-value k-point, away from Γ, VASP relaxed eight defect structures with PBEsol, and then, with r²SCAN, the best at each charge that the defect held. A relaxation stops, often at its first step in the second functional, once it is predicted to gain under 4 meV more in the first or 8 meV in the second, and that gain is counted. One that runs out of steps may have up to 50 meV left. The size correction (after Kumagai and Oba) uses a static permittivity of 13.0 to 14.5 by axis.", "The remaining notes are on the crystal's structure and ground state.", "The gap in r²SCAN is typically 20 to 30% too narrow, by our tests."], "caution": "Some of these results are doubtful; see the notes after them.", "values": {"host_band_gap_eV": 3.82, "stable_charges": [1, -1], "transition_levels": [{"charges": "+1/-1", "above_valence_band_eV": 0.98, "below_conduction_band_eV": 2.84}], "formation_energy_with_fermi_level_at_valence_band_top_eV": {"+1": 0.66, "0": 1.79, "-1": 2.62}, "formation_energy_with_fermi_level_in_mid_gap_eV": 0.71, "growth_for_these_energies": {"chemical_potentials_from_elements_at_0_K_eV": {"H": -1.72}, "in_equilibrium_with": ["solid BaO from the Materials Project", "solid Ba(OH)₂ from the Materials Project"]}}, "structure": {"cell": {"a": 3.81, "c": 6.858}, "sites": [["Ba", "2a", 0, 0, 0], ["O", "4e", 0, 0, 0.3921]], "relaxed_in": "r²SCAN", "starting_structure": "a measured one from the Crystallography Open Database"}, "ground_state": {"method": "r²SCAN", "program": "our DFT code", "energy_above_hull_meV_per_atom": 0, "magnetic_order": "none"}, "notes_on_the_results": {"notes": ["Aligned by the mean electrostatic potential, HSE06's valence-band top lies 0.83 eV below r²SCAN's, and its conduction-band bottom 0.38 eV above r²SCAN's, whose gap is 2.61 eV with the supercell's settings. Unless it is said below, a deep level stays put while those edges move, so its depth changes by that edge's shift.", "The formation energies and levels are from single points in our DFT code with r²SCAN, at the same k-point, on the structures that VASP relaxed: the perfect cell's and the defect's at charges of +1, 0 and −1. The elements' energies are our DFT code's too, as the chemical potentials are. The structures, the spins, the orbitals that decide which states count and the relaxation that follows a capture are VASP's. So are r²SCAN's own gap and band edges above.", "The level (+1/−1) takes more than one electron at once (negative U), and there the charge 0 lies 0.15 eV higher.", "At a charge of +1, it has 1 O at 1.02 Å. At a charge of −1, it has 2 O at 1.17 Å.", "By these energies the crystal can't form from O₂ at 1000 K and 1 bar (−1.10 eV for O), so the growth that needs the least of that gas is taken, whether or not it is the best. From H₂ gas at 1000 K and 1 bar, whatever else that would form, H⁺ costs −0.34 eV with the Fermi level at the valence-band top.", "At a charge of +1 the defect can capture an electron from the conduction-band bottom, which frees 2.69 eV. Its luminescence isn't settled, since the run at a charge of 0 with the atoms held didn't finish. This capture is at the level (+1/0), 1.13 eV above the valence-band top and 2.69 eV below the conduction-band bottom. That isn't among the levels above, since the state at a charge of 0 misses being stable by 0.15 eV where it comes nearest. In that state, with one unpaired electron and 67% of the atoms' spin on one O, it has 1 O at 0.98 Å.", "Steam and hydrogen's other gaseous compounds are counted only as solids at 0 K, so in a crystal that hydrogen reduces easily the true formation energy is higher. With the Fermi level less than 1.20 eV below the conduction-band bottom its energy is below zero, so it would form until it had pushed the Fermi level back.", "Only the nearest neighbours are listed, so longer bonds may be left out. HSE06 often makes so wide a gap too narrow, by a few tenths of an eV or, in the widest, by over 2 eV, so levels may lie further from one edge or both than is given, and one just inside the true gap may be missed. The edges' error also passes into the formation energies of charged states, and of those with a shallow or localised carrier.", "The remaining notes are on the crystal's structure and ground state.", "Learned potentials relaxed some other structures of this formula and put them higher, and DFT didn't calculate them, so one may still be lower."]}, "run_times": {"this_property": ["Our DFT code, r²SCAN single point, 5 runs: from 3 s (3 atoms, 200 k-points) to 58 s (49 atoms, 1 k-point, spin-polarised) on 4 vCPUs (Intel Xeon), summing to 1.9 min.", "Our DFT code, HSE06 single point with band energies (3 atoms, 6×6×6 k-mesh, bands at 1 k-point): 5 s on 16 vCPUs (AMD EPYC).", "Our DFT code, r²SCAN single point with band energies (3 atoms, 432 k-points, bands at 4 k-points): 2 s on 4 vCPUs (AMD EPYC).", "Our DFT code, r²SCAN DFPT Γ-point phonons, permittivity and Born charges with their ground state (3 atoms, 7×7×7 k-mesh, 7×7×7 k-mesh for the density and further k-points of its own for the field's response): 7 s on 4 vCPUs (AMD EPYC).", "pydefect, finite-size charge corrections, 9 runs: 2 to 3 s each on 4 vCPUs (AMD EPYC), summing to 20 s.", "Its runs, timed or not, include those on the perfect crystal, and any on an element, but not those behind its hull of competing phases."]}}